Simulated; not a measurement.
{"formula": "SrRh6B4", "space_group": "P6/mmm", "property": "plasma frequency and Fermi velocity", "method": {"name": "r²SCAN", "program": "The DFT code and BoltzTraP2 26.3.1", "known_error": "In our tests on 28 metals, its plasma frequencies missed the measured ones by 13% in the median and were mostly too high, most of all in the magnets Fe and FeSn, at 1.7 and 2.6 times the measured."}, "notes": ["BoltzTraP2 interpolated the bands from 672 irreducible k-points. The sums over the Fermi surface are at 300 K, without spin–orbit coupling. The plasma frequency is Drude's, unscreened. All electrons are taken to have one mean free path λ, which isn't calculated. Correlations that make electrons heavier are left out."], "structure": {"cell": {"a": 5.651, "c": 5.591}, "sites": [["Sr", "1a", 0, 0, 0], ["Rh", "6i", 0.5, 0, 0.2527], ["B", "2c", "1/3", "2/3", 0], ["B", "2d", "1/3", "2/3", 0.5]], "relaxed_in": "r²SCAN", "starting_structure": "a calculated one, made by putting other elements into a structure from the Materials Project or the Crystallography Open Database and relaxing it with the learned potential PET-OMat"}, "values": {"plasma_frequency_eV": 4.58, "rms_fermi_velocity_1e5_m_per_s": 6.69, "resistivity_times_mean_free_path_1e-16_ohm_m2": 16.3, "lowest_plasma_frequency_eV": 3.62, "highest_plasma_frequency_eV": 6.06, "resistivity_times_mean_free_path_along_best_axis_1e-16_ohm_m2": 9.91, "resistivity_times_mean_free_path_along_worst_axis_1e-16_ohm_m2": 24.0}, "ground_state": {"method": "r²SCAN", "program": "dft", "energy_above_hull_meV_per_atom": 57, "magnetic_order": "none"}, "notes_on_the_results": {"notes": ["The plasma frequency is 3.62 eV in the ab plane and 6.06 along c, with a root mean square of 4.58. On their own k-mesh, these sums have 0.25 states per eV and atom at the Fermi level.", "The resistivity times λ is 24.0 × 10⁻¹⁶ Ω m² in the ab plane and 9.91 along c, with a harmonic mean of 16.3."]}, "run_times": {"this_property": ["r²SCAN single point with band energies (11 atoms, 7×7×7 k-mesh, bands at 50 k-points): 16 s on 4 vCPUs (AMD EPYC).", "r²SCAN single point with band energies, 6 runs (11 atoms, 7×7×7 k-mesh): from 6 s (bands at 133 k-points) to 16 s (bands at 320 k-points) on 16 vCPUs (AMD EPYC), summing to 73 s.", "BoltzTraP2, band interpolation and Boltzmann transport, 4 runs (11 atoms, 9 bands): from 7 s (270 irreducible k-points) to 12 s (672 irreducible k-points) on 4 vCPUs (AMD EPYC), summing to 37 s.", "Together these used 23 vCPU-minutes."]}}